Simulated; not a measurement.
{"series": "Ir(C2H5)F5* → IrF5* + C2H5*, on the clean faces of conductors", "what_changes": "the face", "about": "These values are gathered from the members' own records, and the series may have further members that aren't given here. A pair of members is compared in the methods that have both. The methods disagree on it if two put it in opposite orders, each by more than any stated margin, and it's otherwise too close to tell if one is within that margin. Signs are counted likewise. A percentage is null where the mean size is within the margin. Agreement between methods doesn't show that they're right.", "quantities": [{"quantity": "the reaction's energy, in eV", "methods_and_checks": ["Plane-wave PAW DFT. rev-vdW-DF2 made the structures and vibrations, from starts that learned potentials proposed, and r²SCAN+rVV10, optB88-vdW and RPBE are single points on those structures. optB88-vdW is close kin to rev-vdW-DF2, so their agreement shows little, and RPBE has no dispersion, so it binds large fragments too weakly. A star marks what is adsorbed. Each fragment is alone in its cell on a clean face, where a film that grows is crowded and rough. Energies are electronic, with no zero-point energy unless they say so. Against 9 binding energies of H, O and small molecules on Ru, Rh and Ir, derived from measurements, the mean absolute error was 0.33 eV (29% of the mean size) in rev-vdW-DF2, 0.49 (43%) in r²SCAN+rVV10, 0.33 (29%) in optB88-vdW and 0.29 (25%) in RPBE. In rev-vdW-DF2, all of them were too strong. RPBE's error is mostly that of NH₃ and two alkanes, which it binds too weakly or not at all. In rev-vdW-DF2, 7 differences between them of over 0.2 eV (0.61 on average) were 25% off, and 100% had the right sign. So rev-vdW-DF2 missed our pass mark (0.2 eV and 25%, with differences under 50% off and 85% right in sign). Trends between faces are barely tested. No measured case had a halogen, a precursor or a large ligand, or was on Mo or a compound. In all 26 whole reactions that were checked against tabulated enthalpies (of metal halides, carbonyls and RuO₄), all four methods put the way from the gaseous precursor to the film too far uphill, by a mean 1.6 to 1.9 eV a molecule (47% to 57% of the mean size). Their spread doesn't show this error, and how it's shared among the steps is unknown."], "members": [{"member": "Ir(111)", "rev-vdW-DF2": -0.33, "r²SCAN+rVV10": -0.36, "optB88-vdW": -0.22, "RPBE": 0.2}, {"member": "IrAl(110)", "rev-vdW-DF2": -1.16, "r²SCAN+rVV10": -0.99, "optB88-vdW": -1.16}]}, {"quantity": "the barrier, as the rise from the reactants to the highest of them, the top and the products, in eV"}]}